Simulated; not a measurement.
{"formula": "Y2ZrIr3", "space_group": "P-3m1", "property": "Bader charges", "method": {"name": "r²SCAN, with Bader's analysis of the density", "program": "our DFT code", "known_error": "In our tests on over 100 crystals, our DFT code's and VASP's mean charges of an element differed by 0.01 e in the median, and by about 0.3 e at most, in perchlorates, where our DFT code's match a calculation with all the electrons."}, "notes": ["Sites are numbered by element in the order of the structure's list, and are given only where an element's atoms differ by 0.05 e or more.", "A Bader charge is not an oxidation state: in a salt it's usually smaller, and in an alloy it also counts how the atoms share the space.", "Our own script averages the atoms' charges, and gives any maximum of the density on a bond between two like atoms of a non-metal or metalloid to those atoms.", "Electrons between the atoms, as in an electride, count as an atom's unless the density has a maximum there.", "The values leave out spin–orbit coupling."], "caution": "The crystal's structure or ground state is in some doubt; see the notes after the results.", "values": {"mean_charges_e": {"Y": 1.69, "Zr": 1.76, "Ir": -1.71}, "charges_of_unlike_sites_e": {"Ir1": -1.83, "Ir2": -1.66}, "mean_basin_volumes_Å3": {"Y": 13.4, "Zr": 13.2, "Ir": 25.2}}, "structure": {"cell": {"a": 4.753, "c": 5.909}, "sites": [["Y", "2d", "1/3", "2/3", 0.3378], ["Zr", "1a", 0, 0, 0], ["Ir", "1b", 0, 0, 0.5], ["Ir", "2d", "1/3", "2/3", 0.8593]], "relaxed_in": "r²SCAN", "starting_structure": "a calculated one from the Alexandria database"}, "ground_state": {"method": "r²SCAN", "program": "our DFT code", "energy_above_hull_meV_per_atom": 65, "magnetic_order": "none"}, "notes_on_the_results": {"notes": ["The remaining notes are on the crystal's structure and ground state.", "The crystal lies 65 meV per atom above another structure of this formula, one built by analogy with a form of Y₂MnIr₃, in space group P6_3/mmc."]}, "run_times": {"this_property": ["Our DFT code, r²SCAN single point with Bader charges (6 atoms, 972 k-points): 26 s on 4 vCPUs (Intel Xeon)."]}}